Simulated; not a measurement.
{"formula": "Y3Rh2Si4", "space_group": "C2/m", "property": "Bader charges", "method": {"name": "r²SCAN, with Bader's analysis of the density", "program": "our DFT code", "known_error": "In our tests on over 100 crystals, our DFT code's and VASP's mean charges of an element differed by 0.01 e in the median, and by about 0.3 e at most, in perchlorates, where our DFT code's match a calculation with all the electrons."}, "notes": ["Sites are numbered by element in the order of the structure's list, and are given only where an element's atoms differ by 0.05 e or more.", "A Bader charge is not an oxidation state: in a salt it's usually smaller, and in an alloy it also counts how the atoms share the space.", "Our own script averages the atoms' charges, and gives any maximum of the density on a bond between two like atoms of a non-metal or metalloid to those atoms.", "Electrons between the atoms, as in an electride, count as an atom's unless the density has a maximum there."], "structure": {"cell": {"a": 10.714, "b": 4.128, "c": 8.011, "beta": 108.25}, "sites": [["Y", "2a", 0, 0, 0], ["Y", "4i", 0.3826, 0, 0.3037], ["Rh", "4i", 0.31, 0, 0.638], ["Si", "4i", 0.0976, 0, 0.4053], ["Si", "4i", 0.2797, 0, 0.9258]], "relaxed_in": "r²SCAN", "starting_structure": "a calculated one from the Alexandria database"}, "values": {"mean_charges_e": {"Y": 1.65, "Rh": -1.29, "Si": -0.59}, "charges_of_unlike_sites_e": {"Si1": -0.26, "Si2": -0.92}, "mean_basin_volumes_Å3": {"Y": 15.3, "Rh": 21.1, "Si": 20.1}}, "ground_state": {"method": "r²SCAN", "program": "our DFT code", "energy_above_hull_meV_per_atom": 57, "magnetic_order": "none"}, "run_times": {"this_property": ["Our DFT code, r²SCAN single point with Bader charges (9 atoms, 576 k-points): 10 s on 16 vCPUs (AMD EPYC)."]}}